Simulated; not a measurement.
{"formula": "Li4FeAlO6", "space_group": "C2", "property": "relaxed structure and formation energy", "method": {"name": "r²SCAN+U (U = 2.5 eV on Fe)", "program": "dft", "known_error": "On oxides and halides with a U in our tests, it missed measured formation enthalpies by 0.03 eV per atom and volumes by 1% on average. Its competing phases and elements may have used any of our builds. Put on one zero, their energies agreed within 0.13 meV per atom in nine of ten, but about one magnetic run in fifty ended in another state."}, "notes": ["A learned potential took the relaxation's first steps, and DFT finished it. No distortion of lower symmetry was looked for, except any that an order of spins or orbitals brings, so the crystal may be unstable against one.", "The hull is built from a list of measured and predicted phases of these elements, in the same method. Most of those were relaxed by a learned potential and then loosely by DFT, which in a few left the potential's cell as it was.", "The energies of the metals with a U, and of O₂, F₂ and Cl₂, each have a shift that is fitted to measured formation enthalpies.", "A label such as Li1 counts that element's sites, in the structure's order.", "The formation energy is relative to bcc Li, Fe's fitted energy, fcc Al and O₂'s fitted energy.", "Our list of phases has no other structure of this formula, so none was compared.", "Its gap is called direct or indirect in the zone of the magnetic cell, which is twice as large as the crystal's primitive cell and folds its bands.", "In our tests on oxides, the gap in r²SCAN with a U missed measured ones by 0.5 eV on average, and was about as often too wide as too narrow.", "r²SCAN+U can choose the wrong magnetic order, or give one to a crystal that really has none."], "caution": "Some of these results are doubtful; see the notes after them.", "values": {"formation_energy_eV_per_atom": -2.237, "energy_above_hull_meV_per_atom": 0, "band_gap_eV": 1.79, "gap_is_direct": true, "least_direct_gap_eV": 1.79, "density_g_per_cm3": 3.53, "volume_Å3_per_atom": 8.09, "magnetic_order": "antiferromagnetic", "kind_of_order_is_decided_in_this_method": false, "net_moment_μB_per_formula_unit": 0.0, "dimensions_of_bonding": 3, "is_polar": true, "nearest_neighbours_Å": {"Fe–O": 1.86, "Al–O": 1.89, "Li–O": 1.98}, "neighbours": {"Li1, Li2 and Li3": "6 O at 1.98 to 2.23 Å [LiO₆ octahedron, uneven bonds, angles 81 to 101°]", "Li4": "6 O (2 at 2.04, 2 at 2.05 and 2 at 2.06 Å) [LiO₆ octahedron, angles 83 to 96°]", "Fe": "6 O (4 at 1.86 and 2 at 1.88 Å) [FeO₆ octahedron, angles 84 to 94°]", "Al": "6 O (2 at 1.89 and 4 at 1.90 Å) [AlO₆ octahedron, angles 82 to 94°]", "O1, O2 and O3": "1 Fe at 1.86 to 1.88 Å, 1 Al at 1.89 to 1.90 Å and 4 Li at 1.98 to 2.23 Å"}, "shortest_distances_of_other_pairs_Å": {"Li–Li": 2.72, "Li–Fe": 2.81, "Fe–Al": 2.82, "Li–Al": 2.82}, "lowest_mixture_of_other_formulas": [{"formula": "Li3FeO4", "space_group": "P2/c", "share_of_atoms": 0.667, "formation_energy_eV_per_atom": -1.812, "structure_is_by_analogy": true}, {"formula": "LiAlO2", "space_group": "R-3m", "share_of_atoms": 0.333, "formation_energy_eV_per_atom": -3.042, "structure_is_from": "the Materials Project"}], "energy_above_that_mixture_meV_per_atom": -15}, "structure": {"cell": {"a": 4.883, "b": 8.449, "c": 4.984, "beta": 109.3}, "sites": [["Li", "2a", 0, 0, 0], ["Li", "2a", 0, 0.3216, 0], ["Li", "2a", 0, 0.6757, 0], ["Li", "2b", 0, 0.1634, 0.5], ["Fe", "2b", 0, 0.831, 0.5], ["Al", "2b", 0, 0.4969, 0.5], ["O", "4c", 0.2146, 0.6653, 0.7254], ["O", "4c", 0.242, 0.8424, 0.2791], ["O", "4c", 0.2491, 0.4816, 0.2774]], "relaxed_in": "r²SCAN+U (U = 2.5 eV on Fe)", "before_relaxation": {"source": "a calculated one from the Open Quantum Materials Database", "space_group": "C2", "cell": {"a": 4.885, "b": 8.454, "c": 4.97, "beta": 109.39}, "sites": [["Li", "2a", 0, 0, 0], ["Li", "2a", 0, 0.3187, 0], ["Li", "2a", 0, 0.6735, 0], ["Li", "2b", 0, 0.1623, 0.5], ["Fe", "2b", 0, 0.8299, 0.5], ["Al", "2b", 0, 0.4959, 0.5], ["O", "4c", 0.2173, 0.6634, 0.7276], ["O", "4c", 0.2429, 0.8408, 0.277], ["O", "4c", 0.2478, 0.4816, 0.2744]]}}, "notes_on_the_results": {"notes": ["Through their 6 O, Li1 to Li3 each share edges with 8 Li, 2 Fe and 2 Al, and corners with 2 Li (Li–O–Li 170 to 171°), 2 Fe and 2 Al. Through its 6 O, Li4 shares edges with 6 Li, 3 Fe and 3 Al, and corners with 6 Li (Li–O–Li 170 to 171°). Through its 6 O, Fe shares edges with 9 Li and 3 Al, and corners with 6 Li. Through its 6 O, Al shares edges with 9 Li and 3 Fe, and corners with 6 Li.", "The relaxed crystal is itself among the listed phases, one built by analogy with a form of Li₄AlRhO₆.", "The magnetic order is undecided, since the lowest states are too close to rank with confidence.", "The gap depends on the order: in r²SCAN+U and on the same k-points, another state, with a net moment of 3.0 μB per formula unit, has a gap that is 0.28 eV narrower.", "Occupations of the d shells' natural orbitals, out of 1 for each spin, with U = 2.5 eV on Fe: Fe, majority 1.00 × 3, 0.70 × 2 and minority 0.44 × 2, 0.20 × 2, 0.18."]}, "run_times": {"relaxation_and_ground_state": ["The learned potential PET-OMat, first guess at the structure, which DFT may not use (12 atoms): 9 s on 4 vCPUs (AMD EPYC).", "r²SCAN+U single point, 11 runs: from 10 s (12 atoms, 63 k-points, light settings) to 29 s (12 atoms, 192 k-points, spin-polarised, light settings) on 4 vCPUs (Intel Xeon), summing to 3.6 min.", "r²SCAN+U single point, 9 runs (spin-polarised): from 4 s (24 atoms, 32 k-points, light settings) to 27 s (12 atoms, 448 k-points) on 16 vCPUs, summing to 1.9 min.", "r²SCAN+U relaxation (12 atoms, 100 k-points, spin-polarised, 6 steps): 6 s on 16 vCPUs (AMD EPYC).", "r²SCAN+U single point with band energies, 3 runs (24 atoms, 256 k-points, spin-polarised): from 14 s (bands at 17 k-points) to 26 s (bands at 44 k-points) on 16 vCPUs, summing to 63 s.", "Together these used 63 vCPU-minutes."]}}